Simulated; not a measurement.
{"formula": "Mg0.896Zn0.104Se", "space_group": "P6_3mc", "property": "random alloy", "of": {"alloy": "Mg1-xZnxSe", "x": 0.104}, "method": {"name": "r²SCAN+rVV10 on a special quasirandom cell of 96 atoms, at 0 K and without the entropy of mixing; the gap is HSE06's without spin–orbit coupling, self-consistent on one k-point, plus what a dense mesh adds in the end members, and with degenerate band edges averaged", "program": "The DFT code, and icet 4.0 for the arrangement", "known_error": "In our tests on 14 alloys of tetrahedral semiconductors, the gap (with spin–orbit coupling, where that was calculated) was on average 0.2 eV narrower than the measured one (mostly at low temperature); outside the nitrides the bowing was on average 0.1 eV off, and usually too small; and six alloys' interaction parameters lay on average 0.03 eV from those fitted to phase diagrams, usually above."}, "notes": ["The gap with spin–orbit coupling is HSE06's, less the 0.10 eV that the coupling takes from the end members' gaps in r²SCAN+rVV10, in proportion.", "The distances are means over each shared site's 4 nearest atoms.", "The formation energy is relative to hcp Mg, hcp Zn and trigonal Se.", "Our list of phases has no other structure of this formula, so none was compared."], "values": {"band_gap_eV": 3.53, "band_gap_with_spin_orbit_eV": 3.43, "gap_type": "direct", "valence_top_at": "Γ", "conduction_bottom_at": "Γ", "bowing_at_this_x_eV": 0.34, "end_members_gaps_in_this_structure_eV": {"MgSe": 3.68, "ZnSe": 2.52}, "mixing_energy_meV_per_atom": 5.0, "interaction_parameter_eV_per_shared_site": 0.108, "formation_energy_eV_per_atom": -1.384, "density_g_per_cm3": 3.48, "volume_Å3_per_atom": 25.66, "volume_above_vegards_law_percent": 0.0, "mean_nearest_neighbour_distances_Å": {"Mg–Se": 2.56, "Zn–Se": 2.47}}, "structure": {"cell": {"a": 4.185, "c": 6.769}, "sites": [[{"Mg": 0.896, "Zn": 0.104}, "2b", "1/3", "2/3", 0], ["Se", "2b", "1/3", "2/3", 0.3781]], "relaxed_in": "r²SCAN+rVV10", "starting_structure": "one between the relaxed MgSe and ZnSe, both begun in the structure of MgSe, which is a calculated one from the Materials Project"}, "ground_state": {"method": "r²SCAN+rVV10", "program": "dft", "energy_above_hull_meV_per_atom": 22}, "notes_on_the_results": {"notes": ["Among measured and predicted phases the hull is of MgSe (Fm-3m) and ZnSe (F-43m), and lies 17 meV per atom below the end members in this structure, from which the mixing energy is taken.", "The structure is the supercell's average, in MgSe's symmetry, and the atoms lie up to 0.13 Å from its sites. A learned potential took the relaxation's first steps, and DFT finished it."]}, "run_times": {"this_property": ["r²SCAN+rVV10 single point, 6 runs (4 atoms): from 5 s (144 k-points, spin-polarised) to 19 s (486 k-points) on 4 vCPUs, summing to 54 s.", "r²SCAN+rVV10 relaxation, 2 runs (4 atoms, 144 k-points, 4 steps): 5 to 7 s each on 4 vCPUs (AMD EPYC).", "r²SCAN+rVV10 relaxation (96 atoms, 2×2×2 k-mesh, 3 steps): 2.1 min on 16 vCPUs (AMD EPYC).", "r²SCAN+rVV10 single point with band energies, 6 runs (4 atoms): from 5 s (144 k-points, bands at 3 k-points) to 9 s (144 k-points, bands at 88 k-points) on 4 vCPUs, summing to 40 s.", "r²SCAN+rVV10 single point with band energies (96 atoms, 1 k-point, bands at 1 k-point): 32 s on 16 vCPUs (AMD EPYC).", "The learned potential PET-MAD, first guess at the structure, which DFT may not use (4 atoms): 16 s on 4 vCPUs (AMD EPYC).", "The learned potential PET-MAD, relaxations of the shaken end members, with the choice of their supercell (96 atoms): 31 s on 4 vCPUs (Intel Xeon).", "HSE06 single point with band energies, 4 runs (4 atoms, bands at 2 k-points): from 12 s (24 k-points) to 16 s (144 k-points) on 16 vCPUs (AMD EPYC), summing to 54 s.", "icet and the learned potential PET-MAD, search for a special quasirandom structure, and its relaxation to start DFT from (96 atoms): 39 s on 4 vCPUs (Intel Xeon).", "r²SCAN+rVV10+SOC single point with band energies, 2 runs (4 atoms, 24 k-points, bands at 2 k-points): 10 to 11 s each on 4 vCPUs (AMD EPYC).", "HSE06 single point with unfolded bands (96 atoms, 1 k-point, bands at 1 k-point): 14 min on 32 vCPUs (AMD EPYC).", "Together these used 8.6 vCPU-hours.", "Its runs, timed or not, include those on its pure end members."]}}